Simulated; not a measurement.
{"formula": "Fe6CoRh", "space_group": "P4/mmm", "property": "plasma frequency and Fermi velocity", "method": {"name": "r²SCAN", "program": "The DFT code and BoltzTraP2 26.3.1", "known_error": "In our tests on 28 metals, its plasma frequencies missed the measured ones by 13% in the median and were mostly too high, most of all in the magnets Fe and FeSn, at 1.7 and 2.6 times the measured."}, "notes": ["BoltzTraP2 interpolated the bands from 486 irreducible k-points. The sums over the Fermi surface are at 300 K, without spin–orbit coupling. The plasma frequency is Drude's, unscreened. All electrons are taken to have one mean free path λ, which isn't calculated. Correlations that make electrons heavier are left out.", "These are the figures of the magnetic order that is given, and can change much with that order.", "The remaining notes are on the crystal's structure and ground state.", "r²SCAN puts the magnetic metals Cr, Fe and Co too low in energy beside many of their compounds, so one that has been made can seem unstable, most of all where that element is among its competing phases.", "r²SCAN can give a metal moments that are too large, or that the real one lacks, and can choose the wrong order."], "caution": "The crystal's structure or ground state is in some doubt; see the notes after the results.", "values": {"plasma_frequency_eV": 5.42, "rms_fermi_velocity_1e5_m_per_s": 6.45, "resistivity_times_mean_free_path_1e-16_ohm_m2": 12.6, "lowest_plasma_frequency_eV": 5.38, "highest_plasma_frequency_eV": 5.5, "resistivity_times_mean_free_path_along_best_axis_1e-16_ohm_m2": 12.1, "resistivity_times_mean_free_path_along_worst_axis_1e-16_ohm_m2": 12.8, "spin_polarisation_of_current_percent": 53}, "structure": {"cell": {"a": 4.081, "c": 5.785}, "sites": [["Fe", "1a", 0, 0, 0], ["Fe", "1d", 0.5, 0.5, 0.5], ["Fe", "4i", 0, 0.5, 0.2584], ["Co", "1b", 0, 0, 0.5], ["Rh", "1c", 0.5, 0.5, 0]], "relaxed_in": "r²SCAN", "starting_structure": "a calculated one from the Open Quantum Materials Database"}, "ground_state": {"method": "r²SCAN", "program": "dft", "energy_above_hull_meV_per_atom": 24, "magnetic_order": "ferromagnetic"}, "notes_on_the_results": {"notes": ["The plasma frequency is 5.38 eV in the ab plane and 5.50 along c, with a root mean square of 5.42.", "The resistivity times λ is 12.8 × 10⁻¹⁶ Ω m² in the ab plane and 12.1 along c, with a harmonic mean of 12.6.", "The mean plasma frequency is 4.75 eV for the majority spin and 2.62 eV for the minority spin, which add in squares. In these sums the two spins have 0.12 and 0.20 states per eV and atom, with root-mean-square velocities of 9.19 and 3.95 × 10⁵ m/s. With one relaxation time, the current's spin polarisation is 53%, in favour of the majority spin.", "The remaining notes are on the crystal's structure and ground state.", "The ground state leaves out spin–orbit coupling, which is strong on Rh, and can change or remove the moments, and with them the order and any gap."]}, "run_times": {"this_property": ["r²SCAN single point with band energies, 6 runs (8 atoms, 864 k-points, spin-polarised): from 11 s (bands at 84 k-points) to 27 s (bands at 320 k-points) on 16 vCPUs (AMD EPYC), summing to 1.9 min.", "BoltzTraP2, band interpolation and Boltzmann transport, 3 runs (8 atoms, 20 bands): from 27 s (84 irreducible k-points) to 42 s (486 irreducible k-points) on 4 vCPUs (Intel Xeon), summing to 1.8 min.", "Together these used 37 vCPU-minutes."]}}